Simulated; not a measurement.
{"formula": "MgFeInO4", "space_group": "Imma", "property": "effective masses", "method": {"name": "r²SCAN+U without spin–orbit coupling or phonons, as the bare bands' conductivity masses, averaged over each edge's carriers at 300 K", "program": "The DFT code and BoltzTraP2 26.3.1"}, "notes": ["A carrier's mass is the harmonic mean over directions.", "The distance to the next band is the least at one k-point, among the states within 0.1 eV of the edge.", "Spin–orbit coupling on its heavy atoms can change the masses markedly.", "The moments are held in their order, which a real crystal may have lost at 300 K. Another order, even of nearly the same energy, can halve or double a heavy mass.", "Values are capped at 50 mₑ. A heavier mass is only rough, and the interpolation's noise can make it far too light.", "These masses can depend strongly on the U, and with the same U two codes differed by a quarter in one of our tests. Real carriers in such a crystal may hop as small polarons, which are left out.", "The remaining notes are on the crystal's structure and ground state.", "In our tests on oxides, the gap in r²SCAN with a U missed measured ones by 0.5 eV on average, and was about as often too wide as too narrow.", "r²SCAN+U can choose the wrong magnetic order, or give one to a crystal that really has none."], "caution": "Some of these results are doubtful; see the notes after them.", "structure": {"cell": {"a": 6.074, "b": 6.185, "c": 8.61}, "sites": [["Mg", "4c", 0.25, 0.25, 0.25], ["Fe", "4e", 0, 0.25, 0.6294], ["In", "4a", 0, 0, 0], ["O", "8h", 0, 0.0105, 0.2498], ["O", "8i", 0.2479, 0.25, 0.0069]], "relaxed_in": "r²SCAN+U (U = 2.5 eV on Fe)", "starting_structure": "a calculated one from the Alexandria database"}, "values": {"electron_mass_mₑ": 15, "electron_masses_by_direction_mₑ": {"along a": 10, "along b": 12, "along c": "over 50"}, "electron_density_of_states_mass_mₑ": 11, "effective_density_of_conduction_states_at_300_K_per_cm3": 9.2e+20, "distance_to_the_next_conduction_band_of_its_spin_eV": 0.0, "hole_mass_mₑ": 1.8, "hole_masses_by_direction_mₑ": {"along b": 0.75, "along a": 3.3, "along c": 36}, "hole_density_of_states_mass_mₑ": 3.2, "effective_density_of_valence_states_at_300_K_per_cm3": 1.5e+20, "distance_to_the_next_valence_band_of_its_spin_eV": 0.09}, "ground_state": {"method": "r²SCAN+U", "program": "dft", "energy_above_hull_meV_per_atom": 54, "magnetic_order": "antiferromagnetic"}, "notes_on_the_results": {"notes": ["Electrons: 10.2 mₑ along a, 11.6 along b and 110 along c, with a harmonic mean of 15.5. Their density-of-states mass, with all bands and valleys, is 11.1 mₑ. At the edge's own wavevector, the next band of its spin lies 0.05 eV higher. Among the states within 0.1 eV of the edge, that vertical distance falls to zero.", "The magnetic cell is twice as large as the crystal's primitive cell. That folds the bands, so the next band can be the same one, brought from another wavevector."], "on_the_method": {"known_error": "We have no test on magnets or on bands as narrow as its electrons', whose masses depend strongly on the functional and the U, and whose real carriers often hop as small polarons."}}, "run_times": {"this_property": ["r²SCAN+U single point with band energies, 5 runs (28 atoms, 108 k-points, spin-polarised): from 22 s (bands at 42 k-points) to 1.9 min (bands at 320 k-points) on 16 vCPUs (AMD EPYC), summing to 5.9 min.", "BoltzTraP2, band interpolation and Boltzmann transport (28 atoms, 36 bands, 501 irreducible k-points): 11 s on 4 vCPUs (AMD EPYC).", "Together these used 95 vCPU-minutes."]}}